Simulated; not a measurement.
{"formula": "Cu2CdGeTe4", "space_group": "I-42m", "property": "core-level binding energy in X-ray photoemission", "of": {"line": "Cu 2p3/2"}, "method": {"name": "HSE06 without the valence electrons' spin–orbit coupling, with a core electron taken out of one atom in a supercell of 64 atoms, and the valence electrons relaxed (ΔSCF)", "program": "dft", "known_error": "In our tests without moments, this calculation in HSE06 put 15 measured lines of elements past Ti too low by 0.4 to 2.8 eV, so only differences between one element's crystals should be set against measurements."}, "notes": ["The hole leaves the supercell charged. The DFT code adds 0.11 eV for its periodic images, with the electrons' permittivity of 14.5 to 16.5 that it gives in r²SCAN.", "Counted from the valence band's top, an energy tells as much of that top as of the atom's charge, and a spectrum that is counted from the Fermi level would lie higher.", "If the valence band's top is mainly of the p states of Te, spin–orbit coupling would raise it, and the energy with it, by tenths of an eV.", "The energies are the calculation's own, with no measured line to set their scale. In the supercell, the DFT code's search for a lower state of the electrons was off. Satellites, vibrations and surfaces are left out.", "The remaining notes are on the crystal's structure and ground state.", "r²SCAN+rVV10 puts Cu's and Ag's filled d levels too high, so such a compound's gap is typically 0.6 to 1.1 eV too narrow, and can close.", "With spin–orbit coupling a gap in r²SCAN+rVV10 is usually too narrow, so it needn't be nearer the real one than the gap without."], "values": {"binding_energy_from_the_valence_band_top_eV": 930.11, "counted_from": "the valence band's top"}, "structure": {"cell": {"a": 6.151, "c": 11.914}, "sites": [["Cu", "4d", 0, 0.5, 0.25], ["Cd", "2a", 0, 0, 0], ["Ge", "2b", 0, 0, 0.5], ["Te", "8i", 0.2359, 0.2359, 0.3623]], "relaxed_in": "r²SCAN+rVV10", "starting_structure": "a calculated one from the Materials Project"}, "ground_state": {"method": "r²SCAN+rVV10", "program": "dft", "energy_above_hull_meV_per_atom": 13, "magnetic_order": "none"}, "notes_on_the_results": {"notes": ["The same calculation in plain r²SCAN gives 935.83 eV. Part of that difference is the core's own, and alike in all of the element's crystals."]}, "run_times": {"this_property": ["HSE06 single point (8 atoms, 72 k-points): 33 s on 16 vCPUs (AMD EPYC).", "r²SCAN DFPT permittivity and Born charges with their ground state (8 atoms, 147 k-points, 10×10×10 k-mesh for the density and further k-points of its own for the field's response): 66 s on 16 vCPUs (AMD EPYC).", "pydefect, image-charge correction: 2 s on 4 vCPUs (AMD EPYC).", "HSE06 ΔSCF core-level binding energy from a ground state and a spin-polarised core-hole run (64 atoms, 9 k-points): 84 min on 32 vCPUs (Intel Xeon).", "r²SCAN+rVV10 single point (8 atoms, 72 k-points): 7 s on 4 vCPUs (AMD EPYC).", "r²SCAN single point (8 atoms, 72 k-points): 6 s on 4 vCPUs (AMD EPYC).", "r²SCAN ΔSCF core-level binding energy from a ground state and a spin-polarised core-hole run (64 atoms, 9 k-points): 4.5 min on 16 vCPUs (AMD EPYC).", "Together these used 46 vCPU-hours."]}}